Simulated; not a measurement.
{"material": "amorphous SiO₂/largely crystalline HfO₂ with an oxide layer of 50% Gd and 50% Tm", "family": "dipole layers between amorphous silica and largely crystalline hafnia", "design": {"dopant": "Tm", "codopant": "Gd", "share": 50}, "added_cations_1e14_per_cm2": {"Gd": 3.63, "Tm": 3.63}, "method": "Learned potentials made this structure. NEP89 quenched the two films, and PET-MAD relaxed them, and then, with every mass set to 25 u, melted the middle of the stack at 5000 K, held it at 3200 K for 4.5 ps, cooled it to 1400 K in 9 ps and then to 100 K, and relaxed it. r²SCAN in VASP at 420 eV (PAW, Γ point, dipole correction) then relaxed it for up to 12 steps, towards 0.12 eV/Å. Atoms tagged 0 stayed where the potentials put them, and those tagged 2 moved as one body. A threshold shift is the vacuum step of a blank, which is the same stack with a layer of HfO₂, less this stack's. The learned potential is poor for open 4f shells, so it melted Y in place of Gd, and only the DFT relaxation tells the two apart. There Gd is trivalent, with its 4f electrons held in the core, so their levels are left out of the gap. The learned potential is poor for open 4f shells, so it melted Lu in place of Tm, and only the DFT relaxation tells the two apart. There Tm is trivalent, with its 4f electrons held in the core, so their levels are left out of the gap. Our DFT code has no PAW file of Eu, Gd or Yb with 4f in the core, so VASP calculated these cells. The undoped ones are our DFT code's.", "check_against_measurements": "This method missed its check: for six elements, differences between mean shifts were 0.32 V off, where 0.25 was allowed and predicting no change gives 0.44. That supports a large change's direction, and not its size. The other quantities are unchecked. Measured with Gd alone, in other stacks: about −0.35 V from a cap of unknown dose, though +0.11 V without the gate's silicon overlayer (Caraveo-Frescas et al., Applied Physics Letters, 2012). No measured shift was compared for Tm.", "limits": "There is no silicon channel, gate metal or fixed charge, and the layer was put at the interface by hand. The potentials have no explicit long-range electrostatics. PET-MAD's energies favour large dipoles more than r²SCAN's do, so it probably exaggerates differences between layers. The slab's free faces can set its gap. The melt's height is fixed by an assumed volume for each oxide, which the added thickness mostly repeats.", "note": "This is one small glass. Its step scatters from glass to glass by 0.6 to 1.2 V, depending on the layer, so only the mean of many is a prediction. A state's shares are of its weight inside VASP's PAW spheres, and another division would give other shares.", "caution": "Some of these results are doubtful; see the notes after them.", "zero_of_the_shifts": "The blank only adds HfO₂ to HfO₂, which should shift nothing, yet its vacuum step lies 0.26 ± 0.05 V from that of the stack with no layer, for an unknown cause. So the zero of these shifts is unsure by about that much, and those from the blank were mostly more negative than the measured ones.", "threshold_shift_of_all_cells_V": {"mean": -0.281, "standard_error": 0.082, "cells": 128, "mean_from_the_stack_with_no_layer": -0.016}, "r2SCAN": {"vacuum_step_hafnia_less_silica_eV": -3.017, "slab_gap_eV": 3.784, "highest_filled_state_shares": {"Si": 0.01, "O": 0.98, "Hf": 0.0, "Gd": 0.01, "Tm": 0.01}, "lowest_empty_state_shares": {"Si": 0.0, "O": 0.14, "Hf": 0.86, "Gd": 0.0, "Tm": 0.0}, "threshold_shift_V": 1.323, "largest_force_left_eV_per_angstrom": 0.168, "dopants": {"Gd": {"effective_coordination_number": 5.28, "oxygen_bond_angstrom": 2.289, "share_of_its_oxygens_on_Si": 0.57, "share_of_its_oxygens_on_Hf": 0.52}, "Tm": {"effective_coordination_number": 4.98, "oxygen_bond_angstrom": 2.19, "share_of_its_oxygens_on_Si": 0.74, "share_of_its_oxygens_on_Hf": 0.37}}, "Si_O_Si_bridges": 38, "oxygens_on_one_Si": 20, "O_O_bonds": 0}, "structure_from_the_learned_potentials": {"cell_angstrom": [10.5, 10.5, 29.0], "elements": "Si O O O O O Si O O O O O Si Si O Si O O O Si O O O Si O Si Si Si O O Si Si O Si Si Si O O O Si Si O Si O O Si O O O O O Si O Si O O O O Si O Si O Si O O O O O O O O O O O O O O O Hf Hf O O O O O Hf Hf Hf Hf O O O O O O O Hf O Hf Hf O Hf O Hf Hf O O O O O Hf O O O O O O Hf O O O Hf O O Hf Hf O Hf O O Hf O Hf Hf O Hf O O O O O O Hf Hf O Gd Gd O Gd Gd O O O Tm O O Tm O Tm O O Tm O O", "tags": "11011111001111111000010010000111011000100000100000101010101000101110011111122212122121211121221121222221222111211212211212111112221221221112221111111111111111111111", "positions_angstrom": [[1.586, 10.302, 14.688], [2.197, 9.036, 13.822], [5.498, 1.942, 7.67], [2.965, 5.731, 16.137], [8.486, 1.673, 11.839], [6.131, 8.474, 9.289], [1.977, 6.238, 9.224], [1.276, 3.389, 14.759], [8.62, 5.064, 6.57], [3.021, 6.167, 7.877], [7.111, 1.193, 14.048], [0.658, 5.252, 9.513], [3.591, 8.758, 13.046], [7.026, 1.387, 12.455], [7.355, 7.327, 12.466], [9.648, 2.63, 11.268], [9.075, 3.974, 10.629], [2.45, 4.68, 5.668], [6.457, 4.384, 7.899], [3.416, 8.642, 6.131], [3.221, 0.674, 7.31], [8.48, 5.893, 9.011], [1.993, 8.897, 6.927], [6.089, 3.212, 6.848], [5.208, 6.951, 16.376], [8.752, 9.887, 7.192], [2.376, 6.126, 6.362], [6.188, 8.374, 7.682], [5.011, 3.895, 5.844], [3.796, 1.65, 9.756], [3.25, 5.895, 12.06], [4.858, 3.389, 13.116], [9.232, 0.253, 5.893], [9.603, 5.41, 10.085], [3.673, 7.116, 16.643], [0.744, 7.982, 7.454], [3.233, 3.182, 7.663], [9.786, 8.64, 7.365], [1.149, 7.635, 8.997], [7.53, 5.58, 7.686], [8.826, 3.444, 6.472], [0.48, 1.343, 7.51], [0.002, 1.269, 5.951], [3.533, 9.895, 5.101], [3.007, 6.138, 10.462], [3.462, 3.5, 6.064], [7.404, 2.807, 6.0], [4.726, 8.61, 7.065], [8.807, 0.345, 8.512], [3.287, 2.171, 5.157], [0.103, 5.772, 15.99], [3.953, 1.818, 8.212], [2.582, 0.601, 15.692], [2.821, 0.724, 5.704], [4.052, 7.228, 12.626], [9.991, 2.781, 5.544], [6.063, 2.708, 12.165], [9.069, 2.975, 8.014], [8.662, 6.508, 12.815], [6.768, 6.92, 7.264], [9.789, 1.638, 8.571], [0.836, 6.633, 6.524], [0.438, 2.285, 13.981], [7.237, 9.408, 7.018], [4.285, 4.671, 12.302], [10.376, 1.828, 10.066], [0.118, 3.048, 12.519], [3.229, 7.18, 5.45], [1.272, 0.677, 5.19], [9.59, 6.324, 11.443], [8.598, 5.01, 13.551], [3.706, 9.471, 11.6], [0.748, 5.578, 19.454], [5.9, 8.512, 19.298], [8.853, 5.35, 20.287], [10.023, 5.335, 23.85], [1.966, 5.341, 23.889], [7.534, 3.593, 22.081], [10.309, 0.16, 19.733], [0.818, 0.085, 23.47], [2.992, 8.535, 16.383], [10.06, 3.585, 21.892], [1.967, 8.834, 23.889], [4.82, 9.311, 13.921], [4.768, 5.347, 23.831], [10.129, 7.812, 15.8], [3.398, 8.84, 22.354], [10.47, 3.595, 19.745], [1.39, 5.507, 17.473], [1.082, 0.007, 18.091], [4.769, 1.846, 23.832], [8.795, 8.972, 20.148], [10.06, 7.087, 21.893], [4.809, 7.092, 21.872], [3.51, 8.81, 20.194], [3.916, 1.816, 20.096], [8.651, 5.343, 22.377], [5.713, 5.61, 18.833], [8.65, 1.843, 22.377], [0.818, 7.088, 23.471], [7.536, 7.095, 22.081], [6.059, 0.095, 23.464], [4.768, 8.844, 23.828], [2.164, 8.929, 18.456], [0.82, 3.586, 23.472], [2.28, 0.087, 22.071], [4.808, 3.59, 21.876], [3.209, 6.964, 18.274], [8.395, 7.063, 18.433], [3.631, 5.262, 20.298], [6.06, 3.594, 23.464], [9.082, 3.627, 18.303], [6.639, 0.486, 19.276], [7.208, 5.344, 23.894], [1.018, 1.863, 19.815], [2.282, 3.59, 22.074], [10.023, 8.843, 23.849], [7.587, 9.059, 18.258], [3.812, 2.19, 13.228], [1.97, 1.836, 23.889], [8.965, 0.185, 18.086], [6.06, 7.094, 23.461], [6.665, 3.382, 19.321], [0.624, 7.594, 17.717], [4.638, 7.01, 19.785], [7.687, 5.149, 18.508], [9.015, 1.837, 20.239], [3.4, 1.839, 22.357], [7.211, 1.846, 23.899], [7.532, 0.096, 22.082], [4.736, 3.668, 19.662], [7.208, 8.846, 23.895], [3.398, 5.342, 22.357], [4.865, 10.438, 19.772], [2.28, 7.09, 22.07], [8.65, 8.845, 22.375], [8.498, 8.569, 16.374], [1.206, 3.627, 17.936], [3.756, 10.408, 18.111], [4.807, 0.093, 21.876], [10.028, 1.836, 23.845], [10.058, 0.083, 21.89], [9.998, 7.198, 19.749], [7.82, 1.928, 18.51], [7.509, 2.056, 16.576], [8.415, 0.283, 15.647], [5.948, 8.498, 11.362], [5.564, 3.84, 14.522], [2.373, 1.794, 17.872], [4.617, 10.096, 15.884], [1.892, 5.814, 12.838], [6.53, 9.982, 16.784], [9.706, 7.233, 13.899], [5.114, 4.756, 16.384], [1.072, 0.861, 13.567], [0.233, 9.704, 15.391], [0.366, 5.092, 13.918], [0.839, 8.803, 19.997], [4.229, 0.988, 11.577], [7.23, 4.781, 16.582], [6.27, 0.185, 11.68], [7.742, 3.444, 14.926], [9.525, 2.088, 14.761], [4.119, 3.387, 17.777]]}, "structure_after_r2SCAN": {"cell_angstrom": [10.5, 10.5, 29.0], "elements": "Si O O O O O Si O O O O O Si Si O Si O O O Si O O O Si O Si Si Si O O Si Si O Si Si Si O O O Si Si O Si O O Si O O O O O Si O Si O O O O Si O Si O Si O O O O O O O O O O O O O O O Hf Hf O O O O O Hf Hf Hf Hf O O O O O O O Hf O Hf Hf O Hf O Hf Hf O O O O O Hf O O O O O O Hf O O O Hf O O Hf Hf O Hf O O Hf O Hf Hf O Hf O O O O O O Hf Hf O Gd Gd O Gd Gd O O O Tm O O Tm O Tm O O Tm O O", "tags": "11011111001111111000010010000111011000100000100000101010101000101110011111122212122121211121221121222221222111211212211212111112221221221112221111111111111111111111", "positions_angstrom": [[1.555, 10.196, 14.616], [2.167, 8.949, 13.738], [5.498, 1.942, 7.67], [2.858, 5.562, 16.13], [8.49, 1.678, 11.827], [6.147, 8.457, 9.288], [1.967, 6.231, 9.202], [1.272, 3.283, 14.811], [8.62, 5.064, 6.57], [3.021, 6.167, 7.877], [7.088, 1.199, 13.993], [0.654, 5.238, 9.492], [3.527, 8.778, 12.878], [7.018, 1.379, 12.395], [7.382, 7.298, 12.518], [9.662, 2.622, 11.262], [9.089, 3.967, 10.637], [2.45, 4.68, 5.668], [6.457, 4.384, 7.899], [3.416, 8.642, 6.131], [3.221, 0.674, 7.31], [8.472, 5.889, 9.022], [1.993, 8.897, 6.927], [6.089, 3.212, 6.848], [4.931, 7.142, 16.194], [8.752, 9.887, 7.192], [2.376, 6.126, 6.362], [6.188, 8.374, 7.682], [5.011, 3.895, 5.844], [3.811, 1.667, 9.761], [3.309, 5.893, 12.014], [4.856, 3.441, 13.03], [9.232, 0.253, 5.893], [9.609, 5.397, 10.07], [3.398, 7.026, 16.565], [0.744, 7.982, 7.454], [3.233, 3.182, 7.663], [9.786, 8.64, 7.365], [1.14, 7.628, 8.999], [7.53, 5.58, 7.686], [8.826, 3.444, 6.472], [0.48, 1.343, 7.51], [0.002, 1.269, 5.951], [3.533, 9.895, 5.101], [2.978, 6.138, 10.45], [3.462, 3.5, 6.064], [7.404, 2.807, 6.0], [4.726, 8.61, 7.065], [8.807, 0.345, 8.512], [3.287, 2.171, 5.157], [0.059, 5.694, 15.976], [3.953, 1.818, 8.212], [2.593, 0.434, 15.628], [2.821, 0.724, 5.704], [4.066, 7.258, 12.555], [9.991, 2.781, 5.544], [6.055, 2.698, 12.135], [9.069, 2.975, 8.014], [8.688, 6.456, 12.817], [6.768, 6.92, 7.264], [9.789, 1.638, 8.571], [0.836, 6.633, 6.524], [0.436, 2.214, 13.975], [7.237, 9.408, 7.018], [4.442, 4.758, 12.187], [10.39, 1.818, 10.066], [0.14, 3.013, 12.526], [3.229, 7.18, 5.45], [1.272, 0.677, 5.19], [9.62, 6.294, 11.45], [8.615, 4.954, 13.536], [3.576, 9.463, 11.433], [0.628, 5.435, 19.435], [5.799, 8.414, 19.189], [8.74, 5.254, 20.216], [9.953, 5.232, 23.752], [1.896, 5.238, 23.791], [7.464, 3.49, 21.983], [10.217, 0.071, 19.659], [0.748, -0.018, 23.372], [2.544, 8.351, 16.317], [9.99, 3.482, 21.795], [1.897, 8.731, 23.791], [4.759, 9.421, 13.71], [4.698, 5.244, 23.733], [10.135, 7.745, 15.784], [3.328, 8.736, 22.257], [10.374, 3.456, 19.671], [1.274, 5.371, 17.48], [0.979, -0.109, 18.023], [4.699, 1.743, 23.735], [8.703, 8.864, 20.078], [9.99, 6.984, 21.795], [4.739, 6.988, 21.774], [3.427, 8.691, 20.134], [3.85, 1.708, 19.99], [8.581, 5.24, 22.279], [5.594, 5.532, 18.666], [8.58, 1.74, 22.279], [0.748, 6.984, 23.374], [7.466, 6.992, 21.984], [5.989, -0.008, 23.367], [4.698, 8.741, 23.731], [2.022, 8.817, 18.442], [0.75, 3.483, 23.374], [2.21, -0.016, 21.973], [4.738, 3.487, 21.778], [3.094, 6.878, 18.221], [8.26, 6.958, 18.403], [3.572, 5.166, 20.207], [5.99, 3.491, 23.366], [8.977, 3.529, 18.247], [6.534, 0.385, 19.194], [7.138, 5.241, 23.796], [0.919, 1.738, 19.739], [2.212, 3.487, 21.976], [9.953, 8.74, 23.751], [7.521, 8.961, 18.198], [3.712, 2.343, 13.116], [1.9, 1.733, 23.791], [8.871, 0.104, 18.04], [5.99, 6.991, 23.363], [6.562, 3.298, 19.25], [0.467, 7.449, 17.78], [4.555, 6.919, 19.69], [7.586, 5.042, 18.448], [8.921, 1.743, 20.167], [3.329, 1.736, 22.259], [7.14, 1.743, 23.801], [7.462, -0.007, 21.985], [4.637, 3.56, 19.549], [7.138, 8.743, 23.797], [3.328, 5.239, 22.259], [4.767, 10.328, 19.675], [2.21, 6.987, 21.972], [8.58, 8.742, 22.278], [8.494, 8.459, 16.361], [1.104, 3.502, 17.897], [3.651, 10.206, 18.034], [4.737, -0.01, 21.778], [9.958, 1.733, 23.748], [9.988, -0.02, 21.792], [9.89, 7.086, 19.671], [7.715, 1.828, 18.449], [7.457, 1.99, 16.53], [8.361, 0.197, 15.565], [5.975, 8.469, 11.356], [5.536, 3.864, 14.464], [2.308, 1.67, 17.632], [4.571, 9.662, 15.844], [2.023, 5.708, 12.902], [6.485, 9.868, 16.718], [9.747, 7.168, 13.9], [5.046, 4.764, 16.323], [1.072, 0.799, 13.526], [0.182, 9.639, 15.315], [0.409, 5.01, 13.887], [0.731, 8.72, 19.973], [4.182, 0.975, 11.583], [7.152, 4.747, 16.52], [6.271, 0.18, 11.618], [7.706, 3.38, 14.871], [9.517, 2.021, 14.736], [4.061, 3.307, 17.665]]}, "notes_on_the_results": {"known_limit": "Where our DFT code holds a lanthanide's 4f shell in the core, it uses pslibrary's PAW files with an added f projector. That projector was set by agreement with VASP, so a repeat in VASP isn't wholly independent. "}, "run_times": ["melt and quench of 2 cells with the learned potential PET-MAD, 64 runs (164 atoms): 3,252 to 5,712 s each on 4 vCPUs (AMD EPYC, Intel Xeon).", "r²SCAN relaxation in VASP, 128 runs (164 atoms): 1,380 to 11,804 s each on 16 vCPUs (AMD EPYC, Intel Xeon).", "HSE06 single point in VASP, 4 runs (164 atoms): 1,364 to 2,276 s each on 16 vCPUs (AMD EPYC)."]}